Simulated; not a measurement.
{"formula": "ZnNiScO4", "space_group": "C2/c", "property": "refractive index and optical absorption", "method": {"name": "r²SCAN+U by independent particles, moved to HSE06's gap, without excitons, local fields, phonons or spin–orbit coupling", "program": "dft", "known_error": "We have no test on magnets, and in our tests on 54 other crystals with direct gaps over 1.2 eV, it missed the refractive index measured below the gap by 3% on average."}, "notes": ["The onsets share the error of HSE06's gap. In our tests on 44 magnetic insulators of 3d metals, HSE06 missed the measured gap, mostly an edge of absorption, by 0.7 eV on average, and was usually too wide.", "Coordinates of k are in the reciprocal axes of the conventional cell.", "The remaining notes are on the crystal's structure and ground state.", "In our tests on oxides, the gap in r²SCAN with a U missed measured ones by 0.5 eV on average, and was about as often too wide as too narrow.", "r²SCAN+U can choose the wrong magnetic order, or give one to a crystal that really has none.", "With a U, an order of the d orbitals can distort a crystal far more than it really does."], "caution": "Some of these results are doubtful; see the notes after them.", "values": {"refractive_index_at_long_wavelengths": 2.3, "electronic_permittivity": 5.27, "refractive_index_at_589_nm": 2.7, "refractive_index_at_589_nm_by_polarisation": {"along c": 2.61, "along b": 2.65, "perpendicular to the bc plane": 2.82}, "birefringence_at_long_wavelengths": 0.241, "birefringence_at_589_nm": 0.212, "abbe_number": null, "onset_of_direct_absorption_at_1_per_μm_eV": 2.21, "onset_above_band_gap_eV": 0.21, "onset_of_direct_absorption_at_10_per_μm_eV": 2.33, "direct_absorption_at_589_nm_per_μm": 0, "efficiency_of_an_ideal_solar_cell_0.5_μm_thick_by_direct_absorption_percent": 16.3}, "structure": {"cell": {"a": 8.385, "b": 8.226, "c": 6.03, "beta": 133.01}, "sites": [["Zn", "4e", 0, 0.3657, 0.25], ["Ni", "4a", 0, 0, 0], ["Sc", "4c", 0.25, 0.25, 0], ["O", "8f", 0.0088, 0.2316, 0.5258], ["O", "8f", 0.2268, 0.0018, 0.4919]], "relaxed_in": "r²SCAN+U (U = 2.4 eV on Ni)", "starting_structure": "a calculated one from the Alexandria database"}, "ground_state": {"method": "r²SCAN+U", "program": "dft", "energy_above_hull_meV_per_atom": 55, "magnetic_order": "antiferromagnetic", "kind_of_order_is_decided_in_this_method": false}, "notes_on_the_results": {"notes": ["Every transition is moved up by 1.41 eV, which makes the least direct gap 2.21 eV, as in HSE06. The band gap in HSE06 is 2.00 eV, and without phonons nothing is absorbed between the two.", "The transition across r²SCAN+U's least direct gap, at a point near k = (0.01, 0.97, 0.23), is weak: its Kane energy 2|p|²/m is 0.28 eV, as a mean over polarisations. No transition at that point up to 3.0 eV higher has a mean Kane energy of 1 eV.", "Some polarisation reaches 1 per μm at 2.21 eV, and at 2.33 eV all of them do, a spread of 0.12 eV. The first polarisation lies nearly perpendicular to the ab plane and the last along b, 90° apart.", "Up to 9 eV, the mean ε₂, smoothed by 0.1 eV, has 5 peaks, of which the lowest in energy and the most prominent are 3.7 at 2.6 eV, 3.3 at 4.1 eV, 3.7 at 5.2 eV and 3.5 at 7.8 eV.", "The mean index rises by 0.0084 from 656 to 486 nm, for an Abbe number of 203.2, which doesn't count, since the crystal absorbs at or near those wavelengths.", "Sunlight (AM1.5G) offers 14.5 mA/cm² above the band gap of 2.00 eV, of which a film 500 nm thick on a mirror, with no reflection at its front, absorbs 10.5 by direct transitions. With only the radiative loss of a perfect absorber with that gap, a film's efficiency would be 16.3%. That is as uncertain as the absorption near the edge.", "The shift exceeds the gap that it corrects, so the strength of the absorption near the edge is uncertain. Where that absorption is strong, the index is uncertain too, even at long wavelengths. In a magnet one shift for all transitions is crude, and those within an ion's own shell, which colour many such crystals, are missing.", "The remaining notes are on the crystal's structure and ground state.", "The crystal's relaxation began in space group Imma with 14 atoms in the primitive cell, and didn't keep that symmetry.", "The magnetic order is undecided, since the lowest states are too close to rank with confidence.", "The gap depends on the order: in r²SCAN+U and on the same k-points, another state, with a net moment of 1.0 μB per formula unit, has a gap that is 0.20 eV narrower."]}, "run_times": {"this_property": ["HSE06 single point with band energies (14 atoms, 48 k-points, bands at 4 k-points, spin-polarised): 59 s on 16 vCPUs (AMD EPYC).", "r²SCAN+U single point with independent-particle optics, 2 runs (14 atoms, 245 k-points, spin-polarised): 1.9 min (1 k-point for the optics, 38 empty bands) and 21 min (57 empty bands, k·p interpolation between the k-points) on 16 vCPUs (AMD EPYC).", "Together these used 6.4 vCPU-hours."]}}